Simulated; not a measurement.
{"series": "Al0.67Sc0.33N with n La on cation sites, in a cell of 48 formula units, as a film at +3% strain", "what_changes": "the number n", "about": "These values are gathered from the members' own records, and the series may have further members that aren't given here. A pair of members is compared in the methods that have both. The methods disagree on it if two put it in opposite orders, each by more than any stated margin, and it's otherwise too close to tell if one is within that margin. Signs are counted likewise. A percentage is null where the mean size is within the margin. Agreement between methods doesn't show that they're right.", "quantities": [{"quantity": "the wurtzite phase's gap, in eV", "methods_and_checks": ["DFT, from structures that the learned potential PET-MAD proposed. Each semilocal functional has its own relaxations, and any other method is a single point on those of r²SCAN+rVV10. A film is a bulk cell, strained from its own composition's stress-free wurtzite phase. The gap counts a defect's level. The nearest checks against measurements follow. The HSE06 gap, against AlScN, AlBN, AlYN and ZnMgO films: 12% off on 13 values (mark 10%); the changes are 39% off; 7 of 8 go the right way. This missed our marks."], "members": [{"member": "n = 0 (Al32Sc16N48)", "r²SCAN+rVV10": 2.87, "r²SCAN": 2.97, "PBEsol": 2.3, "LDA": 2.17, "HSE06": 3.73}, {"member": "n = 4 (Al28Sc16La4N48)", "r²SCAN+rVV10": 2.75, "r²SCAN": 2.8, "PBEsol": 2.32, "LDA": 2.26, "HSE06": 3.58}, {"member": "n = 8 (Al24Sc16La8N48)", "r²SCAN+rVV10": 2.35, "r²SCAN": 2.37, "PBEsol": 1.97, "LDA": 1.96, "HSE06": 3.09}], "agreement": {"margin": 0.03, "all methods": {"on_each_member's_sign": {"agree": 3, "disagree": 0}, "on_each_pair's_order": {"agree": 2, "disagree": 1}}, "r²SCAN against r²SCAN+rVV10": {"on_each_member's_sign": {"agree": 3, "disagree": 0}, "on_each_pair's_order": {"agree": 3, "disagree": 0}, "mean_difference": 0.0567, "mean_absolute_difference_as_percent_of_the_mean_size": 2.1, "mean_absolute_difference_in_changes_between_members_as_percent_of_their_mean_size": 15.4}, "PBEsol against r²SCAN+rVV10": {"on_each_member's_sign": {"agree": 3, "disagree": 0}, "on_each_pair's_order": {"agree": 2, "disagree": 0, "too_close_to_tell": 1}, "mean_difference": -0.46, "mean_absolute_difference_as_percent_of_the_mean_size": 17.3, "mean_absolute_difference_in_changes_between_members_as_percent_of_their_mean_size": 36.5}, "LDA against r²SCAN+rVV10": {"on_each_member's_sign": {"agree": 3, "disagree": 0}, "on_each_pair's_order": {"agree": 2, "disagree": 1}, "mean_difference": -0.527, "mean_absolute_difference_as_percent_of_the_mean_size": 19.8, "mean_absolute_difference_in_changes_between_members_as_percent_of_their_mean_size": 59.6}, "HSE06 against r²SCAN+rVV10": {"on_each_member's_sign": {"agree": 3, "disagree": 0}, "on_each_pair's_order": {"agree": 3, "disagree": 0}, "mean_difference": 0.81, "mean_absolute_difference_as_percent_of_the_mean_size": 30.5, "mean_absolute_difference_in_changes_between_members_as_percent_of_their_mean_size": 23.1}}}, {"quantity": "the barrier to uniform reversal by the layered hexagonal structure, in meV per formula unit", "methods_and_checks": ["DFT, from structures that the learned potential PET-MAD proposed. Each semilocal functional has its own relaxations, and any other method is a single point on those of r²SCAN+rVV10. A film is a bulk cell, strained from its own composition's stress-free wurtzite phase. A barrier is its top over the starting state, so it leaves out the larger climb from any lower structure on the way. Barriers have no measured values. The nearest checks against measurements follow, for r²SCAN+rVV10. The steepest slope of a uniform reversal's energy against its polarisation, in stress-free cells, against alloy films' coercive fields: 4.0 times as large on 9 values (mark 50%). This missed our marks. In clamped AlScN it's 6 times. Films switch by nuclei and moving walls. That slope's relative changes, against those of coercive fields: the changes are 39% off; 12 of 14 go the right way. This met our marks."], "members": [{"member": "n = 0 (Al32Sc16N48)", "r²SCAN+rVV10": 65.2, "r²SCAN": 76.2, "PBEsol": 34.0, "LDA": 24.6, "HSE06": 65.4}, {"member": "n = 4 (Al28Sc16La4N48)", "r²SCAN+rVV10": 148.2, "r²SCAN": 155.4, "PBEsol": 112.8, "LDA": 111.5, "HSE06": 146.5}, {"member": "n = 8 (Al24Sc16La8N48)", "r²SCAN+rVV10": 143.5, "r²SCAN": 149.9, "PBEsol": 110.6, "LDA": 109.1, "HSE06": 145.6}], "agreement": {"margin": 2.0, "all methods": {"on_each_member's_sign": {"agree": 3, "disagree": 0}, "on_each_pair's_order": {"agree": 2, "disagree": 0, "too_close_to_tell": 1}}, "r²SCAN against r²SCAN+rVV10": {"on_each_member's_sign": {"agree": 3, "disagree": 0}, "on_each_pair's_order": {"agree": 3, "disagree": 0}, "mean_difference": 8.2, "mean_absolute_difference_as_percent_of_the_mean_size": 6.9, "mean_absolute_difference_in_changes_between_members_as_percent_of_their_mean_size": 5.5}, "PBEsol against r²SCAN+rVV10": {"on_each_member's_sign": {"agree": 3, "disagree": 0}, "on_each_pair's_order": {"agree": 3, "disagree": 0}, "mean_difference": -33.2, "mean_absolute_difference_as_percent_of_the_mean_size": 27.9, "mean_absolute_difference_in_changes_between_members_as_percent_of_their_mean_size": 5.1}, "LDA against r²SCAN+rVV10": {"on_each_member's_sign": {"agree": 3, "disagree": 0}, "on_each_pair's_order": {"agree": 3, "disagree": 0}, "mean_difference": -37.2, "mean_absolute_difference_as_percent_of_the_mean_size": 31.3, "mean_absolute_difference_in_changes_between_members_as_percent_of_their_mean_size": 7.5}, "HSE06 against r²SCAN+rVV10": {"on_each_member's_sign": {"agree": 3, "disagree": 0}, "on_each_pair's_order": {"agree": 2, "disagree": 0, "too_close_to_tell": 1}, "mean_difference": 0.2, "mean_absolute_difference_as_percent_of_the_mean_size": 1.1, "mean_absolute_difference_in_changes_between_members_as_percent_of_their_mean_size": 4.6}}}, {"quantity": "the barrier on the lowest free path found, in meV per formula unit", "methods_and_checks": ["DFT, from structures that the learned potential PET-MAD proposed. Each semilocal functional has its own relaxations, and any other method is a single point on those of r²SCAN+rVV10. A film is a bulk cell, strained from its own composition's stress-free wurtzite phase. A barrier is its top over the starting state, so it leaves out the larger climb from any lower structure on the way. On a free path the rows of atoms needn't reverse in step, so its barrier depends on the cell's size. The main method is r²SCAN+rVV10. The other methods have only the saddle that is highest in the main one. Barriers have no measured values. The nearest checks against measurements follow, for r²SCAN+rVV10. The steepest slope of a uniform reversal's energy against its polarisation, in stress-free cells, against alloy films' coercive fields: 4.0 times as large on 9 values (mark 50%). This missed our marks. In clamped AlScN it's 6 times. Films switch by nuclei and moving walls. That slope's relative changes, against those of coercive fields: the changes are 39% off; 12 of 14 go the right way. This met our marks."], "members": [{"member": "n = 0 (Al32Sc16N48)", "r²SCAN+rVV10": 39.9, "r²SCAN": 41.0, "PBEsol": 31.0, "LDA": 24.3, "HSE06": 38.5}, {"member": "n = 4 (Al28Sc16La4N48)", "r²SCAN+rVV10": 40.0, "r²SCAN": 39.0, "PBEsol": 36.0, "LDA": 37.0, "HSE06": 37.6}, {"member": "n = 8 (Al24Sc16La8N48)", "r²SCAN+rVV10": 23.5, "r²SCAN": 21.4, "PBEsol": 21.6, "LDA": 22.2, "HSE06": 20.1}], "agreement": {"margin": 2.0, "all methods": {"on_each_member's_sign": {"agree": 3, "disagree": 0}, "on_each_pair's_order": {"agree": 2, "disagree": 0, "too_close_to_tell": 1}}, "r²SCAN against r²SCAN+rVV10": {"on_each_member's_sign": {"agree": 3, "disagree": 0}, "on_each_pair's_order": {"agree": 2, "disagree": 0, "too_close_to_tell": 1}, "mean_difference": -0.667, "mean_absolute_difference_as_percent_of_the_mean_size": 4.1, "mean_absolute_difference_in_changes_between_members_as_percent_of_their_mean_size": 19.4}, "PBEsol against r²SCAN+rVV10": {"on_each_member's_sign": {"agree": 3, "disagree": 0}, "on_each_pair's_order": {"agree": 2, "disagree": 0, "too_close_to_tell": 1}, "mean_difference": -4.93, "mean_absolute_difference_as_percent_of_the_mean_size": 14.3, "mean_absolute_difference_in_changes_between_members_as_percent_of_their_mean_size": 42.4}, "LDA against r²SCAN+rVV10": {"on_each_member's_sign": {"agree": 3, "disagree": 0}, "on_each_pair's_order": {"agree": 2, "disagree": 0, "too_close_to_tell": 1}, "mean_difference": -6.63, "mean_absolute_difference_as_percent_of_the_mean_size": 19.2, "mean_absolute_difference_in_changes_between_members_as_percent_of_their_mean_size": 86.7}, "HSE06 against r²SCAN+rVV10": {"on_each_member's_sign": {"agree": 3, "disagree": 0}, "on_each_pair's_order": {"agree": 2, "disagree": 0, "too_close_to_tell": 1}, "mean_difference": -2.4, "mean_absolute_difference_as_percent_of_the_mean_size": 7.0, "mean_absolute_difference_in_changes_between_members_as_percent_of_their_mean_size": 12.1}}}, {"quantity": "the polarisation that reverses by the layered hexagonal structure, in μC/cm²", "methods_and_checks": ["DFT, from structures that the learned potential PET-MAD proposed. Each semilocal functional has its own relaxations, and any other method is a single point on those of r²SCAN+rVV10. A film is a bulk cell, strained from its own composition's stress-free wurtzite phase. The nearest checks against measurements follow, for r²SCAN+rVV10. The polarisation, against the remanent one of AlScN, AlBN, AlYN, AlGdN, GaScN and ZnMgO films: 7% off on 15 values (mark 10%); the changes are 37% off; 6 of 6 go the right way. This met our marks."], "members": [{"member": "n = 0 (Al32Sc16N48)", "r²SCAN+rVV10": 85.9, "r²SCAN": 88.4, "PBEsol": 79.5, "LDA": 76.9}, {"member": "n = 4 (Al28Sc16La4N48)", "r²SCAN+rVV10": 84.8, "r²SCAN": 85.8, "PBEsol": 81.1, "LDA": 81.0}, {"member": "n = 8 (Al24Sc16La8N48)", "r²SCAN+rVV10": 77.4, "r²SCAN": 78.2, "PBEsol": 73.9, "LDA": 74.0}], "agreement": {"margin": 0.3, "all methods": {"on_each_member's_sign": {"agree": 3, "disagree": 0}, "on_each_pair's_order": {"agree": 2, "disagree": 1}}, "r²SCAN against r²SCAN+rVV10": {"on_each_member's_sign": {"agree": 3, "disagree": 0}, "on_each_pair's_order": {"agree": 3, "disagree": 0}, "mean_difference": 1.43, "mean_absolute_difference_as_percent_of_the_mean_size": 1.7, "mean_absolute_difference_in_changes_between_members_as_percent_of_their_mean_size": 20.0}, "PBEsol against r²SCAN+rVV10": {"on_each_member's_sign": {"agree": 3, "disagree": 0}, "on_each_pair's_order": {"agree": 2, "disagree": 1}, "mean_difference": -4.53, "mean_absolute_difference_as_percent_of_the_mean_size": 5.5, "mean_absolute_difference_in_changes_between_members_as_percent_of_their_mean_size": 34.1}, "LDA against r²SCAN+rVV10": {"on_each_member's_sign": {"agree": 3, "disagree": 0}, "on_each_pair's_order": {"agree": 2, "disagree": 1}, "mean_difference": -5.4, "mean_absolute_difference_as_percent_of_the_mean_size": 6.5, "mean_absolute_difference_in_changes_between_members_as_percent_of_their_mean_size": 65.9}}}]}